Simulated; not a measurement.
{"formula": "Ce2Ni7", "space_group": "P6_3/mmc", "property": "electric field gradients and quadrupole couplings", "method": {"name": "r²SCAN", "program": "our DFT code", "known_error": "In our tests on 74 crystals, none a known magnet or with a U, 83 quadrupole couplings lay typically 10% from the measured ones, but small ones can be far off, and in four salts with nearly degenerate d orbitals Fe's Mössbauer splittings were mostly 1.6 to 3 times too large."}, "notes": ["The gradients are for atoms at rest. Vzz is the tensor's principal value of largest size. A coupling is the size of eQVzz/h, for the isotope's tabulated quadrupole moment Q (Stone, IAEA, INDC(NDS)-0833, 2021). A site's number counts its element's sites in the structure's order.", "Spin–orbit coupling is left out, which can move the gradients at and beside Ce. In our tests it moved some heavy elements' by next to nothing, and Bi's in Bi₂Se₃ by over half.", "The gradients are those of the magnetic state, whose order, uneven filling of the orbitals or slight distortion can give a site a gradient or an asymmetry that the structure's symmetry forbids. Where it makes a site's atoms differ, the largest is given. An NQR line leaves out the hyperfine field of that order, which would split it.", "The remaining notes are on the crystal's structure and ground state.", "r²SCAN leaves the 4f electron of trivalent Ce at the Fermi level, which can make an insulator a metal. A partly filled 4f shell has several states in r²SCAN, and a calculation can end in one that is up to 0.1 eV per atom above the lowest."], "caution": "Some of these results are doubtful; see the notes after them.", "structure": {"cell": {"a": 4.885, "c": 24.245}, "sites": [["Ce", "4f", "1/3", "2/3", 0.0301], ["Ce", "4f", "1/3", "2/3", 0.1747], ["Ni", "2a", 0, 0, 0], ["Ni", "4e", 0, 0, 0.168], ["Ni", "4f", "1/3", "2/3", 0.6678], ["Ni", "6h", 0.8336, 0.6672, 0.25], ["Ni", "12k", 0.1666, 0.3332, 0.5858]], "relaxed_in": "r²SCAN", "starting_structure": "a calculated one from the Materials Project"}, "values": {"sites": {"Ce1": {"Vzz_1e21_V_per_m2": null}, "Ce2": {"Vzz_1e21_V_per_m2": null}, "Ni1": {"Vzz_1e21_V_per_m2": -5.75, "asymmetry": 0.0, "Vzz_axis": "along c", "isotope": "61Ni", "quadrupole_coupling_size_MHz": 22.5, "highest_NQR_line_MHz": 11.3}, "Ni2": {"Vzz_1e21_V_per_m2": -2.51, "asymmetry": 0.0, "Vzz_axis": "along c", "isotope": "61Ni", "quadrupole_coupling_size_MHz": 9.85, "highest_NQR_line_MHz": 4.92}, "Ni3": {"Vzz_1e21_V_per_m2": -1.97, "asymmetry": 0.0, "Vzz_axis": "along c", "isotope": "61Ni", "quadrupole_coupling_size_MHz": 7.71, "highest_NQR_line_MHz": 3.86}, "Ni4": {"Vzz_1e21_V_per_m2": -3.75, "asymmetry": 0.05, "Vzz_axis": "at right angles to c", "isotope": "61Ni", "quadrupole_coupling_size_MHz": 14.7, "highest_NQR_line_MHz": 7.34}, "Ni5": {"Vzz_1e21_V_per_m2": -4.82, "asymmetry": 0.99, "isotope": "61Ni", "quadrupole_coupling_size_MHz": 18.9, "highest_NQR_line_MHz": 10.9}}}, "ground_state": {"method": "r²SCAN", "program": "our DFT code", "energy_above_hull_meV_per_atom": 0, "magnetic_order": "ferrimagnetic", "kind_of_order_is_decided_in_this_method": false}, "notes_on_the_results": {"notes": ["In 10²¹ V/m², Vzz comes out as −2.59 (asymmetry 0.00) at Ce1 and +12.0 (asymmetry 0.00) at Ce2. That isn't given as a value, since the f shell may be partly filled, and this calculation can't be relied on for which of its orbitals are filled.", "By Löwdin's projections, Ni1's d orbitals hold 8.82 electrons, and dxy + dx²−y² − (dxz + dyz)/2 − dz² is +0.05, with z along the axis of Vzz; Ni4's d orbitals hold 8.81 electrons, and dxy + dx²−y² − (dxz + dyz)/2 − dz² is +0.06, with z along the axis of Vzz; Ni5's d orbitals hold 8.82 electrons, and dxy + dx²−y² − (dxz + dyz)/2 − dz² is +0.04, with z along the axis of Vzz. These counts move charge from anions to cations, so they compare only between sites with like neighbours, and to about 0.03 electron. A positive imbalance makes Vzz more positive, but uneven p orbitals, which aren't counted, often outweigh it.", "The gradient at Ni1, Ni2, Ni3, Ni4 and Ni5 is less sure than the known error says. In our repeats of gradients over 0.3 × 10²¹ V/m² that passed our other checks, our DFT code's and VASP's sizes differed by over a quarter at 17 of 48 sites of Ni and 12 of 44 of Ir, against 4% of all others.", "Where the asymmetry is near 1, Vzz's sign and axis say little.", "The remaining notes are on the crystal's structure and ground state.", "The magnetic order is undecided, since the lowest states are too close to rank with confidence. DFT often gives a metal weak moments that the real one lacks, so this one's may not be real."]}, "run_times": {"this_property": ["Our DFT code, r²SCAN single point with electric field gradients, 2 runs (36 atoms, spin-polarised): 7.1 min (162 k-points) and 7.5 min (363 k-points) on 16 vCPUs (Intel Xeon).", "Our DFT code, r²SCAN single point (36 atoms, 200 k-points, spin-polarised): 5.7 min on 16 vCPUs (Intel Xeon).", "Together these used 5.4 vCPU-hours."]}}